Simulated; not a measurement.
{"material": "BeCu on GaN(10-10)", "family": "contacts to nitride semiconductors", "design": {"semiconductor": "GaN", "face": "(10-10)", "contact": "BeCu"}, "name": "BeCu on GaN(10-10)", "semiconductor": "GaN", "semiconductor_face": "(10-10)", "contact": "BeCu", "contact_structure": "relaxed from COD 9008807", "contact_space_group": "Pm-3m", "spin": "none, so any magnetic order is left out", "terminating_element": null, "segregated_element": null, "method": "Periodic cells of alternating semiconductor and contact, each with two interfaces and its own orientation of the contact, which takes the strain. The learned potential PET-MAD chose each cell's endings and arrangement. Our DFT code then relaxed all but the semiconductor's middle in r²SCAN (PAW, 480 eV). A barrier joins r²SCAN's Fermi level to the bulk's HSE06 band edges through the electrostatic potential in that middle, with spin–orbit coupling in the valence edge. It and the interface energy are means of the cell's two interfaces. The interface energy is against the bulk semiconductor and the strained contact, whose strain energy is the learned potential's, at the chemical potentials given, which are in the middle of any range that is left free, and against the pure element for any added atoms. That with no reservoir has each cell at the potentials that favour it least, of those that the two crystals allow. A relaxation has settled once its forces are under 0.12 eV/Å and the next step promises under 0.03 eV, or once they are under 0.35 eV/Å and two steps have gained under 0.03 eV.", "check_against_measurements": {"summary": "This method failed its comparison with measurements on such contacts. Against published electron barriers of 13 contacts on GaN and AlN, it was 1.16 eV off (root mean square), though studies of n-type and p-type layers differ by more than that among themselves. Within one study, the difference between two contacts was 1.00 eV off, which is worse than the 0.42 eV of predicting none. AlGaN₂, BN, most compounds and interface energies are unchecked. That comparison came before the search was made to favour stoichiometric faces, and a rerun of most of its cases was still worse than predicting none. The calculated gaps of GaN and AlN are 3.15 and 5.61 eV, against a measured 3.43 (Liu et al., MRS Proceedings) and 6.02 (Physical Review B 82, 075208, 2010). So these values are this method's, and aren't known to be a real contact's.", "properties": {}}, "notes": ["every interface is clean and at 0 K; the search lets the outer 3 to 4 Å of each crystal mix, which for a reactive metal can take up most or all of the contact, as that may be only 11 Å thick", "the search is short and can miss the lowest arrangement, and the barriers have no image lowering or band bending", "the k-mesh is shifted to leave out the zone's centre, so states at a band's very edge aren't sampled; a negative barrier means that the Fermi level lies in the band, and its size is rough", "VASP supplied the band edges' small steps from the k-mesh to the true extrema, and the spin–orbit shift", "in choosing the cells, any more or less N than a stoichiometric face has was priced at whichever end of the semiconductor's range of chemical potentials favours it least"], "caution": "Some of these results are doubtful; see the notes after them.", "electron_barrier_eV": 1.03, "hole_barrier_eV": 2.12, "hse06_band_gap_eV": 3.15, "interface_energy_J_per_m2": 0.45, "interface_energy_with_no_reservoir_J_per_m2": 1.12, "values_are": "means over the cells", "cells_without_a_result": 0, "barrier_standard_error_eV": 0.19, "barrier_standard_error_is": "from the 0.27 eV by which such a contact's cells usually scatter", "chemical_potentials_against_the_elements_eV": {"Ga": -0.65, "N": -0.65, "Be": -0.11, "Cu": -0.11}, "cells": [{"contact_face": "(100)", "contact_strains_percent": [2.1, -2.7], "area_angstrom2": 49.7, "formula": "Be42Cu35Ga46N53", "electron_barrier_eV": 1.21, "hole_barrier_eV": 1.95, "interface_energy_J_per_m2": 0.15, "rough_electron_barriers_at_the_semiconductors_upper_and_lower_faces_from_the_field_in_its_middle_eV": [1.48, 0.93], "k_mesh": [4, 4, 1], "largest_force_eV_per_angstrom": 0.066, "relaxation_settled": true, "thickest_mixed_layer_angstrom": 1.0, "contact_atoms": 77, "contact_atoms_over_3.6_angstrom_from_the_semiconductors": 47, "structure_from_the_learned_potential": {"lattice_angstrom": [[3.188, 5.194, 0.0], [-6.377, 5.194, 0.0], [-0.096, -2.017, 37.704]], "species": ["Be", "Be", "Be", "Be", "Be", "Be", "Be", "Cu", "Cu", "Cu", "Cu", "Cu", "Cu", "Cu", "Be", "Be", "Be", "Be", "Be", "Ga", "N", "N", "N", "Be", "Be", "N", "N", "N", "Ga", "Ga", "Ga", "Ga", "Ga", "Ga", "N", "N", "N", "N", "N", "N", "Ga", "Ga", "Ga", "Ga", "N", "Ga", "N", "Ga", "N", "Ga", "N", "Ga", "N", "Ga", "N", "Ga", "N", "Ga", "N", "Ga", "N", "Ga", "N", "Ga", "N", "Ga", "N", "Ga", "N", "Ga", "N", "Ga", "N", "Ga", "N", "Ga", "N", "Ga", "N", "Ga", "N", "Ga", "N", "Ga", "N", "Ga", "N", "Ga", "N", "Ga", "N", "Ga", "Ga", "Ga", "N", "N", "N", "N", "N", "Ga", "Ga", "Ga", "N", "Ga", "Ga", "N", "N", "N", "Ga", "N", "Ga", "Ga", "N", "Ga", "N", "Be", "Be", "Be", "N", "N", "N", "N", "Be", "Be", "Be", "N", "Be", "Cu", "Cu", "Cu", "Cu", "Cu", "Cu", "Cu", "Be", "Be", "Be", "Be", "Be", "Be", "Be", "Cu", "Cu", "Cu", "Cu", "Cu", "Cu", "Cu", "Be", "Be", "Be", "Be", "Be", "Be", "Be", "Cu", "Cu", "Cu", "Cu", "Cu", "Cu", "Cu", "Be", "Be", "Be", "Be", "Be", "Be", "Be", "Cu", "Cu", "Cu", "Cu", "Cu", "Cu", "Cu"], "cartesian_positions_angstrom": [[-3.126, 5.578, -14.175], [-0.413, 1.135, -14.161], [-4.546, 7.844, -14.164], [-1.718, 3.394, -14.124], [0.465, 4.798, -14.092], [-2.212, 9.283, -14.093], [-0.888, 7.092, -14.083], [-3.496, 3.759, -12.888], [-2.817, 7.418, -12.862], [0.033, 2.895, -12.841], [2.33, 4.549, -12.791], [0.946, 6.656, -12.745], [-4.912, 5.95, -12.701], [-1.336, 5.301, -12.633], [-2.179, 9.153, -11.575], [-1.728, 3.211, -11.487], [-1.068, 7.371, -11.439], [-4.64, 8.03, -11.414], [-0.058, 0.839, -11.13], [-1.581, 5.268, -10.112], [-1.574, 8.488, -10.125], [1.599, 3.39, -9.927], [-1.587, 3.326, -9.924], [-4.698, 5.108, -9.79], [1.533, 5.046, -9.704], [-0.016, 0.608, -9.437], [-3.275, 5.811, -9.222], [0.1, 5.818, -9.195], [-3.198, 7.763, -9.176], [0.014, 2.621, -9.155], [0.053, 7.77, -9.119], [-3.19, 10.379, -7.374], [-3.186, 5.19, -7.361], [-0.01, 5.178, -7.341], [-3.171, 8.434, -7.357], [-0.002, 3.211, -7.318], [-3.2, 3.234, -7.318], [-4.795, 5.838, -6.471], [1.605, 5.825, -6.46], [-1.601, 5.832, -6.438], [-4.774, 7.793, -6.426], [-1.597, 2.589, -6.412], [-1.596, 7.787, -6.412], [-1.596, 5.191, -4.586], [-1.596, 3.237, -4.592], [-4.785, 5.198, -4.597], [-1.596, 8.438, -4.593], [1.598, 5.192, -4.59], [1.597, 3.238, -4.599], [-3.188, 2.599, -3.682], [0.0, 5.836, -3.682], [-3.188, 7.792, -3.682], [-3.188, 5.836, -3.682], [0.0, 2.599, -3.682], [0.0, 0.642, -3.682], [0.0, 5.196, -1.841], [0.0, 3.239, -1.841], [-3.188, 5.196, -1.841], [-3.188, 3.239, -1.841], [0.0, 0.002, -1.841], [-3.188, 8.433, -1.841], [-1.594, 2.599, -0.92], [1.594, 5.836, -0.92], [-1.594, 7.792, -0.92], [-1.594, 5.836, -0.92], [1.594, 2.599, -0.92], [-4.783, 5.836, -0.92], [1.594, 5.196, 0.92], [1.594, 3.239, 0.92], [-1.594, 5.196, 0.92], [-1.594, 3.239, 0.92], [-4.783, 5.196, 0.92], [-1.594, 8.433, 0.92], [0.0, 2.599, 1.841], [0.0, 0.642, 1.841], [-3.188, 2.599, 1.841], [0.0, 5.836, 1.841], [-3.188, 7.792, 1.841], [-3.188, 5.836, 1.841], [0.0, 0.002, 3.682], [-3.188, 8.433, 3.682], [0.0, 5.196, 3.682], [0.0, 3.239, 3.682], [-3.188, 5.196, 3.682], [-3.188, 3.239, 3.682], [1.596, 2.599, 4.594], [-4.778, 5.838, 4.6], [-1.596, 2.6, 4.593], [1.591, 5.838, 4.593], [-1.592, 7.793, 4.591], [-1.598, 5.837, 4.598], [1.588, 5.198, 6.427], [-1.605, 5.196, 6.435], [-4.766, 5.198, 6.439], [-1.589, 8.437, 6.43], [-1.601, 3.241, 6.436], [1.6, 3.24, 6.44], [0.002, 0.651, 7.314], [-0.016, 5.843, 7.343], [-0.003, 2.603, 7.334], [-3.173, 7.78, 7.341], [-0.006, 7.803, 7.354], [-3.178, 5.822, 7.397], [-3.185, 10.398, 9.13], [-0.025, 5.211, 9.173], [-3.148, 8.432, 9.176], [-0.019, 3.246, 9.191], [-3.188, 3.24, 9.219], [-3.171, 5.208, 9.281], [1.585, 5.792, 10.037], [-4.761, 7.796, 10.032], [-1.596, 2.551, 10.063], [-4.796, 5.874, 10.089], [-1.577, 7.788, 10.147], [-1.575, 5.826, 10.262], [-5.286, 5.351, 11.55], [1.568, 5.096, 11.597], [-1.077, 5.11, 11.711], [1.688, 3.364, 11.859], [-1.662, 8.904, 11.905], [-1.696, 3.401, 11.998], [-0.166, 0.998, 12.302], [-3.166, 8.52, 12.336], [0.374, 2.558, 12.419], [-3.298, 3.599, 12.442], [0.232, 5.783, 12.521], [-1.716, 1.705, 12.539], [-0.55, 6.79, 14.092], [-1.817, 9.104, 14.141], [-1.445, 3.336, 14.162], [0.816, 4.675, 14.161], [-4.12, 7.649, 14.258], [-2.856, 5.456, 14.266], [0.01, 0.975, 14.258], [-3.262, 3.524, 15.49], [-2.286, 7.292, 15.506], [0.385, 2.871, 15.521], [-3.685, 9.492, 15.52], [1.32, 6.59, 15.521], [-4.612, 5.769, 15.575], [-0.985, 5.07, 15.585], [-1.438, 3.217, 16.867], [-2.796, 5.428, 16.924], [-4.139, 7.648, 16.901], [0.872, 4.7, 16.849], [-0.496, 6.906, 16.863], [-1.87, 9.126, 16.885], [-0.06, 0.986, 16.836], [1.319, 6.544, 18.21], [-3.243, 3.561, 18.22], [-4.626, 5.795, 18.221], [0.396, 2.837, 18.191], [-0.95, 5.06, 18.215], [-2.315, 7.281, 18.222], [-3.689, 9.521, 18.205], [-1.413, 3.207, 19.562], [-2.789, 5.425, 19.563], [-4.151, 7.66, 19.558], [0.863, 4.683, 19.555], [-0.499, 6.912, 19.567], [-1.875, 9.136, 19.568], [-0.056, 0.981, 19.554], [1.319, 6.545, 20.891], [-3.235, 3.57, 20.903], [-4.609, 5.798, 20.889], [0.409, 2.834, 20.898], [-0.961, 5.056, 20.882], [-2.327, 7.285, 20.892], [-3.701, 9.508, 20.895], [-1.399, 3.224, 22.258], [-2.784, 5.433, 22.224], [-4.145, 7.659, 22.245], [0.842, 4.684, 22.258], [-0.496, 6.901, 22.221], [-1.876, 9.129, 22.258], [-0.058, 0.97, 22.21]]}, "structure_relaxed_in_r2scan": {"lattice_angstrom": [[3.188, 5.194, 0.0], [-6.377, 5.194, 0.0], [-0.11, -2.0, 37.7]], "species": ["Be", "Be", "Be", "Be", "Be", "Be", "Be", "Cu", "Cu", "Cu", "Cu", "Cu", "Cu", "Cu", "Be", "Be", "Be", "Be", "Be", "Ga", "N", "N", "N", "Be", "Be", "N", "N", "N", "Ga", "Ga", "Ga", "Ga", "Ga", "Ga", "N", "N", "N", "N", "N", "N", "Ga", "Ga", "Ga", "Ga", "N", "Ga", "N", "Ga", "N", "Ga", "N", "Ga", "N", "Ga", "N", "Ga", "N", "Ga", "N", "Ga", "N", "Ga", "N", "Ga", "N", "Ga", "N", "Ga", "N", "Ga", "N", "Ga", "N", "Ga", "N", "Ga", "N", "Ga", "N", "Ga", "N", "Ga", "N", "Ga", "N", "Ga", "N", "Ga", "N", "Ga", "N", "Ga", "Ga", "Ga", "N", "N", "N", "N", "N", "Ga", "Ga", "Ga", "N", "Ga", "Ga", "N", "N", "N", "Ga", "N", "Ga", "Ga", "N", "Ga", "N", "Be", "Be", "Be", "N", "N", "N", "N", "Be", "Be", "Be", "N", "Be", "Cu", "Cu", "Cu", "Cu", "Cu", "Cu", "Cu", "Be", "Be", "Be", "Be", "Be", "Be", "Be", "Cu", "Cu", "Cu", "Cu", "Cu", "Cu", "Cu", "Be", "Be", "Be", "Be", "Be", "Be", "Be", "Cu", "Cu", "Cu", "Cu", "Cu", "Cu", "Cu", "Be", "Be", "Be", "Be", "Be", "Be", "Be", "Cu", "Cu", "Cu", "Cu", "Cu", "Cu", "Cu"], "cartesian_positions_angstrom": [[-3.12, 5.556, -14.159], [-0.376, 1.078, -14.159], [-4.558, 7.81, -14.141], [-1.706, 3.432, -14.092], [0.455, 4.775, -14.066], [-2.198, 9.303, -14.061], [-0.888, 7.061, -14.031], [-3.493, 3.716, -12.878], [-2.828, 7.428, -12.869], [0.026, 2.834, -12.847], [2.321, 4.522, -12.791], [0.991, 6.652, -12.765], [-4.863, 5.944, -12.641], [-1.341, 5.29, -12.604], [-2.154, 9.165, -11.587], [-1.68, 3.19, -11.489], [-1.115, 7.332, -11.437], [-4.675, 8.034, -11.41], [-0.043, 0.833, -11.14], [-1.577, 5.294, -10.125], [-1.58, 8.475, -10.138], [1.595, 3.4, -9.92], [-1.594, 3.341, -9.929], [-4.703, 5.153, -9.842], [1.541, 5.061, -9.694], [-0.023, 0.623, -9.422], [-3.285, 5.824, -9.213], [0.112, 5.832, -9.172], [-3.204, 7.776, -9.173], [0.01, 2.633, -9.154], [0.047, 7.786, -9.124], [-3.187, 10.398, -7.406], [-3.191, 5.2, -7.374], [-0.007, 5.191, -7.346], [-3.17, 8.45, -7.344], [-0.006, 3.228, -7.303], [-3.201, 3.246, -7.309], [-4.796, 5.846, -6.465], [1.61, 5.832, -6.451], [-1.603, 5.84, -6.438], [-4.775, 7.803, -6.43], [-1.599, 2.595, -6.414], [-1.598, 7.796, -6.415], [-1.596, 5.195, -4.597], [-1.596, 3.24, -4.585], [-4.787, 5.201, -4.608], [-1.596, 8.44, -4.586], [1.601, 5.194, -4.601], [1.598, 3.24, -4.592], [-3.188, 2.599, -3.682], [0.0, 5.836, -3.682], [-3.188, 7.792, -3.682], [-3.188, 5.836, -3.682], [0.0, 2.599, -3.682], [0.0, 0.642, -3.682], [0.0, 5.196, -1.841], [0.0, 3.239, -1.841], [-3.188, 5.196, -1.841], [-3.188, 3.239, -1.841], [0.0, 0.002, -1.841], [-3.188, 8.433, -1.841], [-1.594, 2.599, -0.92], [1.594, 5.836, -0.92], [-1.594, 7.792, -0.92], [-1.594, 5.836, -0.92], [1.594, 2.599, -0.92], [-4.783, 5.836, -0.92], [1.594, 5.196, 0.92], [1.594, 3.239, 0.92], [-1.594, 5.196, 0.92], [-1.594, 3.239, 0.92], [-4.783, 5.196, 0.92], [-1.594, 8.433, 0.92], [0.0, 2.599, 1.841], [0.0, 0.642, 1.841], [-3.188, 2.599, 1.841], [0.0, 5.836, 1.841], [-3.188, 7.792, 1.841], [-3.188, 5.836, 1.841], [0.0, 0.002, 3.682], [-3.188, 8.433, 3.682], [0.0, 5.196, 3.682], [0.0, 3.239, 3.682], [-3.188, 5.196, 3.682], [-3.188, 3.239, 3.682], [1.596, 2.598, 4.601], [-4.777, 5.838, 4.594], [-1.596, 2.599, 4.6], [1.592, 5.838, 4.587], [-1.592, 7.792, 4.598], [-1.597, 5.837, 4.591], [1.588, 5.199, 6.429], [-1.605, 5.198, 6.436], [-4.764, 5.199, 6.441], [-1.586, 8.438, 6.427], [-1.6, 3.243, 6.433], [1.601, 3.242, 6.438], [0.004, 0.653, 7.303], [-0.016, 5.848, 7.333], [-0.003, 2.604, 7.339], [-3.17, 7.78, 7.346], [-0.005, 7.805, 7.364], [-3.176, 5.826, 7.388], [-3.184, 10.402, 9.129], [-0.026, 5.212, 9.172], [-3.138, 8.438, 9.164], [-0.018, 3.25, 9.176], [-3.187, 3.245, 9.216], [-3.168, 5.21, 9.284], [1.583, 5.793, 10.021], [-4.753, 7.807, 10.031], [-1.594, 2.553, 10.073], [-4.795, 5.884, 10.069], [-1.577, 7.805, 10.168], [-1.573, 5.833, 10.256], [-5.28, 5.359, 11.539], [1.584, 5.11, 11.592], [-1.069, 5.1, 11.708], [1.678, 3.359, 11.838], [-1.651, 8.915, 11.896], [-1.644, 3.374, 11.97], [-0.176, 0.996, 12.273], [-3.177, 8.545, 12.346], [0.285, 2.612, 12.369], [-3.268, 3.607, 12.466], [0.236, 5.767, 12.519], [-1.714, 1.687, 12.586], [-0.548, 6.782, 14.076], [-1.826, 9.102, 14.139], [-1.452, 3.324, 14.205], [0.794, 4.688, 14.195], [-4.126, 7.622, 14.275], [-2.853, 5.43, 14.313], [0.006, 0.963, 14.217], [-3.282, 3.49, 15.493], [-2.278, 7.288, 15.521], [0.368, 2.84, 15.529], [-3.659, 9.494, 15.507], [1.322, 6.603, 15.523], [-4.645, 5.755, 15.58], [-0.992, 5.074, 15.61], [-1.446, 3.214, 16.88], [-2.819, 5.412, 16.922], [-4.141, 7.64, 16.877], [0.876, 4.698, 16.817], [-0.491, 6.902, 16.873], [-1.872, 9.118, 16.894], [-0.076, 0.97, 16.827], [1.317, 6.536, 18.223], [-3.25, 3.539, 18.236], [-4.652, 5.798, 18.221], [0.394, 2.826, 18.187], [-0.947, 5.058, 18.21], [-2.316, 7.282, 18.218], [-3.703, 9.519, 18.21], [-1.413, 3.211, 19.566], [-2.8, 5.42, 19.545], [-4.157, 7.648, 19.562], [0.856, 4.68, 19.568], [-0.508, 6.9, 19.576], [-1.88, 9.135, 19.564], [-0.067, 0.976, 19.575], [1.308, 6.551, 20.901], [-3.24, 3.566, 20.926], [-4.621, 5.795, 20.908], [0.407, 2.832, 20.915], [-0.975, 5.06, 20.898], [-2.329, 7.278, 20.907], [-3.709, 9.495, 20.906], [-1.402, 3.232, 22.26], [-2.791, 5.439, 22.246], [-4.152, 7.643, 22.263], [0.843, 4.694, 22.302], [-0.508, 6.882, 22.248], [-1.88, 9.131, 22.261], [-0.078, 0.966, 22.237]]}}, {"contact_face": "(100)", "contact_strains_percent": [-2.9, -4.6], "area_angstrom2": 66.2, "formula": "Be45Cu40Ga63N68", "electron_barrier_eV": 0.86, "hole_barrier_eV": 2.3, "interface_energy_J_per_m2": 0.76, "rough_electron_barriers_at_the_semiconductors_upper_and_lower_faces_from_the_field_in_its_middle_eV": [1.05, 0.66], "k_mesh": [6, 2, 1], "largest_force_eV_per_angstrom": 0.056, "relaxation_settled": true, "thickest_mixed_layer_angstrom": 1.1, "contact_atoms": 85, "contact_atoms_over_3.6_angstrom_from_the_semiconductors": 50, "structure_from_the_learned_potential": {"lattice_angstrom": [[0.0, 5.194, 0.0], [-12.754, 0.0, 0.0], [4.503, 0.777, 35.007]], "species": ["Be", "Be", "Be", "Be", "Be", "Be", "Be", "Be", "Be", "Be", "Cu", "Cu", "Cu", "Cu", "Cu", "Cu", "Cu", "Cu", "Cu", "Cu", "Be", "Be", "Be", "Be", "Be", "Be", "Be", "Be", "N", "N", "Be", "N", "N", "N", "N", "N", "N", "Ga", "Ga", "Ga", "Be", "Ga", "Ga", "Ga", "Ga", "N", "N", "N", "N", "N", "N", "N", "N", "Ga", "Ga", "Ga", "Ga", "Ga", "N", "Ga", "N", "Ga", "N", "Ga", "N", "Ga", "N", "Ga", "N", "Ga", "N", "Ga", "N", "Ga", "N", "Ga", "N", "Ga", "N", "Ga", "N", "Ga", "N", "Ga", "N", "Ga", "N", "Ga", "N", "Ga", "N", "Ga", "N", "Ga", "N", "Ga", "N", "Ga", "N", "Ga", "N", "Ga", "N", "Ga", "N", "Ga", "N", "Ga", "N", "Ga", "N", "Ga", "N", "Ga", "N", "Ga", "N", "Ga", "N", "Ga", "N", "Ga", "Ga", "Ga", "Ga", "N", "N", "N", "N", "Ga", "Ga", "Ga", "N", "N", "N", "N", "Ga", "N", "N", "N", "Ga", "Ga", "Ga", "Ga", "N", "Ga", "Ga", "Ga", "Ga", "N", "N", "N", "N", "N", "N", "N", "N", "Ga", "Ga", "Ga", "Ga", "Be", "Be", "Be", "Be", "Be", "Cu", "Cu", "Cu", "Cu", "Cu", "Cu", "Cu", "Cu", "Cu", "Cu", "Be", "Be", "Be", "Be", "Be", "Be", "Be", "Be", "Be", "Be", "Cu", "Cu", "Cu", "Cu", "Cu", "Cu", "Cu", "Cu", "Cu", "Cu", "Be", "Be", "Be", "Be", "Be", "Be", "Be", "Be", "Be", "Be", "Cu", "Cu", "Cu", "Cu", "Cu", "Cu", "Cu", "Cu", "Cu", "Cu"], "cartesian_positions_angstrom": [[-8.272, 4.079, -13.642], [-5.777, 4.051, -13.603], [-5.811, 1.595, -13.62], [-8.263, 1.515, -13.643], [-10.879, 4.112, -13.623], [-10.882, 1.503, -13.611], [-0.578, 1.572, -13.577], [-0.593, 4.093, -13.564], [-3.182, 1.633, -13.552], [-3.188, 4.059, -13.529], [-4.552, 0.281, -12.303], [-9.573, 2.784, -12.288], [-1.856, 0.254, -12.263], [-9.557, 0.172, -12.284], [-7.051, 0.17, -12.218], [-7.064, 2.812, -12.126], [-12.08, 2.854, -12.125], [-12.061, 0.209, -12.091], [-4.51, 2.839, -12.06], [-1.876, 2.828, -12.04], [-3.257, 5.242, -10.657], [-8.404, 4.127, -10.524], [-5.605, 4.532, -10.437], [-10.674, 4.228, -10.432], [-10.424, 1.266, -10.413], [-0.84, 4.472, -10.326], [-4.841, 1.311, -10.014], [-7.965, 1.032, -9.994], [-4.901, 3.058, -9.98], [-1.466, 2.963, -9.978], [-1.647, 1.24, -9.95], [-10.878, 2.717, -9.844], [-8.131, 2.682, -9.836], [-9.446, 5.264, -9.643], [-6.327, 0.546, -9.336], [-0.289, 0.453, -9.269], [-3.272, 0.82, -9.243], [-3.186, 2.841, -9.07], [-12.569, 2.359, -9.05], [-6.471, 2.6, -8.954], [-9.511, 2.871, -8.905], [-9.565, 5.123, -7.442], [-0.045, 5.104, -7.413], [-6.364, 5.2, -7.392], [-3.197, 0.092, -7.374], [-12.726, 3.16, -7.321], [-9.551, 3.192, -7.326], [-3.183, 3.332, -7.269], [-6.382, 3.261, -7.223], [-11.16, 0.593, -6.55], [-7.99, 0.629, -6.521], [-4.796, 0.678, -6.457], [-1.596, 0.643, -6.452], [-11.129, 2.556, -6.412], [-1.574, 2.594, -6.399], [-8.002, 2.583, -6.379], [-4.768, 2.626, -6.37], [-4.782, 0.014, -4.588], [-4.78, 3.257, -4.573], [-1.596, 0.003, -4.591], [-1.593, 3.244, -4.593], [-11.159, -0.008, -4.623], [-11.157, 3.225, -4.606], [-7.974, 0.0, -4.609], [-7.973, 3.239, -4.584], [-6.377, 2.599, -3.682], [-6.377, 0.642, -3.682], [-3.188, 2.599, -3.682], [-3.188, 0.642, -3.682], [0.0, 2.599, -3.682], [0.0, 0.642, -3.682], [-9.565, 2.599, -3.682], [-9.565, 0.642, -3.682], [-3.188, 0.002, -1.841], [-3.188, 3.239, -1.841], [0.0, 0.002, -1.841], [0.0, 3.239, -1.841], [-9.565, 0.002, -1.841], [-9.565, 3.239, -1.841], [-6.377, 0.002, -1.841], [-6.377, 3.239, -1.841], [-4.783, 2.599, -0.92], [-4.783, 0.642, -0.92], [-1.594, 2.599, -0.92], [-1.594, 0.642, -0.92], [-11.16, 2.599, -0.92], [-11.16, 0.642, -0.92], [-7.971, 2.599, -0.92], [-7.971, 0.642, -0.92], [-1.594, 0.002, 0.92], [-1.594, 3.239, 0.92], [-11.16, 0.002, 0.92], [-11.16, 3.239, 0.92], [-7.971, 0.002, 0.92], [-7.971, 3.239, 0.92], [-4.783, 0.002, 0.92], [-4.783, 3.239, 0.92], [-3.188, 2.599, 1.841], [-3.188, 0.642, 1.841], [0.0, 2.599, 1.841], [0.0, 0.642, 1.841], [-9.565, 2.599, 1.841], [-9.565, 0.642, 1.841], [-6.377, 2.599, 1.841], [-6.377, 0.642, 1.841], [0.0, 0.002, 3.682], [0.0, 3.239, 3.682], [-9.565, 0.002, 3.682], [-9.565, 3.239, 3.682], [-6.377, 0.002, 3.682], [-6.377, 3.239, 3.682], [-3.188, 0.002, 3.682], [-3.188, 3.239, 3.682], [-1.591, 2.599, 4.596], [-1.594, 0.641, 4.611], [-11.162, 2.599, 4.596], [-11.161, 0.641, 4.61], [-7.97, 2.597, 4.583], [-7.971, 0.642, 4.602], [-4.782, 2.597, 4.584], [-4.783, 0.642, 4.604], [-7.972, 5.196, 6.432], [-4.78, 5.196, 6.434], [-11.164, 5.196, 6.443], [-1.591, 5.196, 6.444], [-7.97, 3.242, 6.42], [-4.781, 3.241, 6.421], [-1.586, 3.239, 6.445], [-11.168, 3.239, 6.444], [-6.375, 2.602, 7.314], [-9.56, 2.598, 7.321], [-3.191, 2.598, 7.326], [-6.377, 0.647, 7.363], [-9.565, 0.644, 7.365], [-3.189, 0.643, 7.372], [-0.001, 0.638, 7.391], [0.001, 2.598, 7.368], [-6.374, 3.251, 9.151], [-9.548, 3.242, 9.153], [-3.202, 3.24, 9.16], [-6.378, 5.198, 9.191], [-9.569, 5.19, 9.194], [-3.184, 5.189, 9.203], [-0.0, 5.19, 9.225], [0.0, 3.233, 9.24], [-7.956, 2.616, 10.054], [-4.794, 2.614, 10.057], [-11.124, 2.594, 10.088], [-1.624, 2.595, 10.096], [-7.973, 0.661, 10.138], [-4.785, 0.659, 10.143], [-11.154, 0.639, 10.158], [-1.599, 0.639, 10.168], [-10.79, 3.299, 11.856], [-1.944, 3.3, 11.869], [-7.848, 3.301, 11.9], [-4.894, 3.296, 11.905], [-4.805, 0.093, 12.007], [-7.992, 0.096, 12.004], [-11.145, 5.204, 12.022], [-1.584, 5.207, 12.034], [-6.372, 2.879, 12.46], [-9.306, 2.89, 12.465], [-3.43, 2.905, 12.478], [-1.219, 2.431, 12.989], [-11.483, 2.424, 12.989], [-12.73, 0.81, 13.853], [-10.014, 0.958, 14.008], [-2.642, 0.966, 14.071], [-7.545, 1.052, 14.154], [-5.11, 1.049, 14.174], [-5.046, 3.643, 14.337], [-7.644, 3.645, 14.338], [-12.718, 3.548, 14.517], [-2.528, 3.6, 14.557], [-10.154, 3.593, 14.549], [-11.444, 2.099, 15.588], [-1.223, 2.11, 15.614], [-6.352, 2.296, 15.677], [-8.872, 2.207, 15.686], [-11.464, 5.01, 15.694], [-3.811, 2.221, 15.704], [-1.198, 5.004, 15.714], [-6.354, 4.95, 15.717], [-8.875, 5.0, 15.737], [-3.813, 4.987, 15.754], [-7.642, 3.602, 17.132], [-5.066, 3.599, 17.122], [-2.482, 3.583, 17.136], [-12.7, 3.566, 17.106], [-10.192, 3.587, 17.128], [-7.624, 1.018, 17.175], [-5.081, 1.016, 17.159], [-2.488, 1.007, 17.17], [-12.697, 1.015, 17.203], [-10.185, 1.013, 17.176], [-8.918, 4.905, 18.548], [-6.344, 4.888, 18.531], [-3.798, 4.895, 18.517], [-1.202, 4.892, 18.552], [-11.438, 4.898, 18.587], [-8.92, 2.302, 18.572], [-6.346, 2.312, 18.547], [-3.793, 2.294, 18.541], [-1.21, 2.295, 18.59], [-11.432, 2.301, 18.619], [-7.618, 3.607, 19.934], [-5.074, 3.59, 19.949], [-2.523, 3.603, 19.898], [-12.711, 3.609, 19.971], [-10.152, 3.616, 19.986], [-7.621, 1.0, 19.959], [-5.074, 0.989, 19.96], [-2.513, 0.985, 19.959], [-12.71, 1.004, 20.067], [-10.163, 1.006, 20.072]]}, "structure_relaxed_in_r2scan": {"lattice_angstrom": [[0.0, 5.194, 0.0], [-12.754, 0.0, 0.0], [4.503, 0.759, 35.073]], "species": ["Be", "Be", "Be", "Be", "Be", "Be", "Be", "Be", "Be", "Be", "Cu", "Cu", "Cu", "Cu", "Cu", "Cu", "Cu", "Cu", "Cu", "Cu", "Be", "Be", "Be", "Be", "Be", "Be", "Be", "Be", "N", "N", "Be", "N", "N", "N", "N", "N", "N", "Ga", "Ga", "Ga", "Be", "Ga", "Ga", "Ga", "Ga", "N", "N", "N", "N", "N", "N", "N", "N", "Ga", "Ga", "Ga", "Ga", "Ga", "N", "Ga", "N", "Ga", "N", "Ga", "N", "Ga", "N", "Ga", "N", "Ga", "N", "Ga", "N", "Ga", "N", "Ga", "N", "Ga", "N", "Ga", "N", "Ga", "N", "Ga", "N", "Ga", "N", "Ga", "N", "Ga", "N", "Ga", "N", "Ga", "N", "Ga", "N", "Ga", "N", "Ga", "N", "Ga", "N", "Ga", "N", "Ga", "N", "Ga", "N", "Ga", "N", "Ga", "N", "Ga", "N", "Ga", "N", "Ga", "N", "Ga", "N", "Ga", "Ga", "Ga", "Ga", "N", "N", "N", "N", "Ga", "Ga", "Ga", "N", "N", "N", "N", "Ga", "N", "N", "N", "Ga", "Ga", "Ga", "Ga", "N", "Ga", "Ga", "Ga", "Ga", "N", "N", "N", "N", "N", "N", "N", "N", "Ga", "Ga", "Ga", "Ga", "Be", "Be", "Be", "Be", "Be", "Cu", "Cu", "Cu", "Cu", "Cu", "Cu", "Cu", "Cu", "Cu", "Cu", "Be", "Be", "Be", "Be", "Be", "Be", "Be", "Be", "Be", "Be", "Cu", "Cu", "Cu", "Cu", "Cu", "Cu", "Cu", "Cu", "Cu", "Cu", "Be", "Be", "Be", "Be", "Be", "Be", "Be", "Be", "Be", "Be", "Cu", "Cu", "Cu", "Cu", "Cu", "Cu", "Cu", "Cu", "Cu", "Cu"], "cartesian_positions_angstrom": [[-8.287, 4.062, -13.701], [-5.782, 4.032, -13.626], [-5.823, 1.588, -13.637], [-8.259, 1.527, -13.678], [-10.883, 4.079, -13.691], [-10.892, 1.53, -13.656], [-0.59, 1.59, -13.586], [-0.611, 4.047, -13.587], [-3.159, 1.629, -13.538], [-3.166, 4.027, -13.526], [-4.562, 0.263, -12.301], [-9.574, 2.806, -12.36], [-1.835, 0.238, -12.246], [-9.571, 0.181, -12.336], [-7.07, 0.163, -12.243], [-7.093, 2.816, -12.163], [-12.05, 2.847, -12.148], [-12.056, 0.2, -12.151], [-4.536, 2.819, -12.067], [-1.848, 2.816, -12.006], [-3.257, 5.295, -10.659], [-8.395, 4.09, -10.57], [-5.621, 4.543, -10.474], [-10.655, 4.206, -10.482], [-10.398, 1.27, -10.43], [-0.848, 4.494, -10.33], [-4.838, 1.286, -9.976], [-7.958, 1.011, -9.969], [-4.896, 3.066, -9.977], [-1.478, 2.978, -9.945], [-1.663, 1.242, -9.924], [-10.886, 2.708, -9.83], [-8.129, 2.666, -9.804], [-9.443, 5.259, -9.623], [-6.314, 0.558, -9.301], [-0.31, 0.462, -9.241], [-3.279, 0.848, -9.221], [-3.196, 2.87, -9.066], [-12.572, 2.37, -9.045], [-6.464, 2.615, -8.955], [-9.514, 2.887, -8.906], [-9.562, 5.142, -7.487], [-0.052, 5.121, -7.413], [-6.358, 5.216, -7.397], [-3.196, 0.108, -7.378], [-12.728, 3.179, -7.299], [-9.554, 3.208, -7.316], [-3.184, 3.345, -7.246], [-6.377, 3.276, -7.207], [-11.158, 0.604, -6.538], [-7.989, 0.64, -6.508], [-4.791, 0.689, -6.436], [-1.6, 0.657, -6.43], [-11.128, 2.567, -6.419], [-1.575, 2.604, -6.402], [-8.001, 2.595, -6.391], [-4.769, 2.636, -6.37], [-4.782, 0.015, -4.597], [-4.78, 3.259, -4.557], [-1.598, 0.004, -4.598], [-1.592, 3.246, -4.578], [-11.156, -0.005, -4.64], [-11.156, 3.23, -4.592], [-7.977, 0.003, -4.626], [-7.974, 3.243, -4.573], [-6.377, 2.599, -3.682], [-6.377, 0.642, -3.682], [-3.188, 2.599, -3.682], [-3.188, 0.642, -3.682], [0.0, 2.599, -3.682], [0.0, 0.642, -3.682], [-9.565, 2.599, -3.682], [-9.565, 0.642, -3.682], [-3.188, 0.002, -1.841], [-3.188, 3.239, -1.841], [0.0, 0.002, -1.841], [0.0, 3.239, -1.841], [-9.565, 0.002, -1.841], [-9.565, 3.239, -1.841], [-6.377, 0.002, -1.841], [-6.377, 3.239, -1.841], [-4.783, 2.599, -0.92], [-4.783, 0.642, -0.92], [-1.594, 2.599, -0.92], [-1.594, 0.642, -0.92], [-11.16, 2.599, -0.92], [-11.16, 0.642, -0.92], [-7.971, 2.599, -0.92], [-7.971, 0.642, -0.92], [-1.594, 0.002, 0.92], [-1.594, 3.239, 0.92], [-11.16, 0.002, 0.92], [-11.16, 3.239, 0.92], [-7.971, 0.002, 0.92], [-7.971, 3.239, 0.92], [-4.783, 0.002, 0.92], [-4.783, 3.239, 0.92], [-3.188, 2.599, 1.841], [-3.188, 0.642, 1.841], [0.0, 2.599, 1.841], [0.0, 0.642, 1.841], [-9.565, 2.599, 1.841], [-9.565, 0.642, 1.841], [-6.377, 2.599, 1.841], [-6.377, 0.642, 1.841], [0.0, 0.002, 3.682], [0.0, 3.239, 3.682], [-9.565, 0.002, 3.682], [-9.565, 3.239, 3.682], [-6.377, 0.002, 3.682], [-6.377, 3.239, 3.682], [-3.188, 0.002, 3.682], [-3.188, 3.239, 3.682], [-1.592, 2.601, 4.601], [-1.594, 0.645, 4.598], [-11.162, 2.6, 4.6], [-11.16, 0.645, 4.597], [-7.97, 2.6, 4.59], [-7.97, 0.646, 4.595], [-4.783, 2.6, 4.591], [-4.783, 0.646, 4.595], [-7.967, 5.205, 6.44], [-4.784, 5.205, 6.44], [-11.16, 5.203, 6.442], [-1.593, 5.203, 6.444], [-7.966, 3.251, 6.414], [-4.784, 3.251, 6.414], [-1.588, 3.247, 6.434], [-11.164, 3.247, 6.433], [-6.375, 2.614, 7.33], [-9.556, 2.61, 7.328], [-3.195, 2.61, 7.332], [-6.375, 0.659, 7.364], [-9.562, 0.656, 7.351], [-3.19, 0.655, 7.355], [0.001, 0.651, 7.361], [0.001, 2.608, 7.367], [-6.372, 3.274, 9.149], [-9.544, 3.263, 9.141], [-3.205, 3.262, 9.146], [-6.374, 5.224, 9.219], [-9.564, 5.212, 9.199], [-3.187, 5.211, 9.204], [0.002, 5.207, 9.211], [0.002, 3.25, 9.214], [-7.956, 2.644, 10.069], [-4.792, 2.643, 10.075], [-11.124, 2.61, 10.084], [-1.624, 2.608, 10.086], [-7.975, 0.688, 10.131], [-4.776, 0.686, 10.14], [-11.156, 0.658, 10.117], [-1.593, 0.657, 10.119], [-10.82, 3.298, 11.846], [-1.917, 3.296, 11.852], [-7.858, 3.323, 11.896], [-4.88, 3.319, 11.909], [-4.722, 0.115, 12.032], [-8.029, 0.117, 12.022], [-11.173, 5.213, 11.997], [-1.563, 5.211, 12.0], [-6.372, 2.922, 12.479], [-9.328, 2.923, 12.484], [-3.407, 2.914, 12.489], [-1.245, 2.424, 13.01], [-11.468, 2.422, 13.016], [-12.74, 0.787, 13.863], [-9.986, 0.909, 13.975], [-2.708, 0.911, 13.997], [-7.536, 1.008, 14.186], [-5.144, 1.014, 14.213], [-5.047, 3.606, 14.391], [-7.664, 3.602, 14.384], [-12.733, 3.505, 14.538], [-2.54, 3.544, 14.58], [-10.157, 3.539, 14.579], [-11.441, 2.049, 15.57], [-1.259, 2.049, 15.59], [-6.364, 2.291, 15.722], [-8.881, 2.159, 15.706], [-11.464, 4.972, 15.668], [-3.803, 2.164, 15.726], [-1.23, 4.976, 15.686], [-6.364, 4.887, 15.765], [-8.893, 4.972, 15.74], [-3.795, 4.966, 15.766], [-7.675, 3.57, 17.175], [-5.048, 3.568, 17.152], [-2.466, 3.548, 17.162], [-12.709, 3.538, 17.116], [-10.214, 3.554, 17.16], [-7.641, 0.982, 17.188], [-5.081, 0.982, 17.171], [-2.476, 0.976, 17.219], [-12.707, 0.985, 17.194], [-10.207, 0.981, 17.181], [-8.937, 4.906, 18.584], [-6.351, 4.881, 18.55], [-3.802, 4.882, 18.55], [-1.184, 4.871, 18.601], [-11.45, 4.882, 18.626], [-8.942, 2.238, 18.608], [-6.356, 2.265, 18.554], [-3.794, 2.251, 18.574], [-1.181, 2.256, 18.652], [-11.454, 2.252, 18.664], [-7.64, 3.577, 19.921], [-5.082, 3.558, 19.944], [-2.517, 3.575, 19.909], [-12.701, 3.578, 20.034], [-10.159, 3.578, 19.989], [-7.635, 0.974, 20.034], [-5.081, 0.97, 20.022], [-2.51, 0.958, 20.013], [-12.702, 0.97, 20.149], [-10.17, 0.978, 20.148]]}}], "notes_on_the_results": {"notes": ["in cells 1 and 2 one or more of the contact's atoms have at least four N neighbours, as in their nitride, which the mixed layer's thickness can miss; the barrier is that of this reacted interface", "in cell 1 the two interfaces together hold much more N than the semiconductor's formula gives, as the search could add and remove atoms; a real contact with less N to draw on could have another barrier", "the search could add or remove atoms at the chemical potentials given, as if from a reservoir, and the interface energy includes what that gained; had the two crystals been their only source, with pure elements left over, the same cells would give 1.12 J/m², or less if those elements reacted in turn"]}, "run_times": ["structure search with the learned potential PET-MAD, 3 runs (102 to 216 atoms): 617 to 1,494 s each on 16 vCPUs (AMD EPYC).", "r²SCAN relaxation in our DFT code, 2 runs (176 to 216 atoms): 187 to 590 s each on 16 vCPUs (AMD EPYC).", "r²SCAN single point in our DFT code (176 atoms): 634 s on 16 vCPUs (AMD EPYC).", "r²SCAN single point in our DFT code (216 atoms): 410 s on 16 vCPUs (AMD EPYC)."]}